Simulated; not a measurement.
{"formula": "Pd6In2Sb", "space_group": "P-62m", "property": "relaxed structure and formation energy", "method": {"name": "r²SCAN", "program": "dft", "known_error": "On alloys and other crystals with few anions or none in our tests, it missed measured formation enthalpies by 0.05 eV per atom and volumes by 1.5% on average. Its competing phases and elements may have used any of our builds. Put on one zero, their energies agreed within 0.13 meV per atom in nine of ten, but about one magnetic run in fifty ended in another state."}, "notes": ["A learned potential took the relaxation's first steps, and DFT finished it. No distortion of lower symmetry was looked for, except any that an order of spins or orbitals brings, so the crystal may be unstable against one.", "The values with spin–orbit coupling rest on a further run, with no atom moved. All the others leave it out.", "The hull is built from a list of measured and predicted phases of these elements, in the same method. Most of those were relaxed by a learned potential and then loosely by DFT, which in a few left the potential's cell as it was.", "In our tests the cohesive energies of 22 transition metals missed by 0.4 eV per atom on average, and a compound carries its elements' errors in proportion.", "The states at the Fermi level are averaged over about 0.1 eV.", "A label such as Pd1 counts that element's sites, in the structure's order.", "The formation energy is relative to fcc Pd (ferromagnetic in r²SCAN, unlike the real metal; the moments lower that metal by about 10 meV per Pd atom), tetragonal In and rhombohedral Sb.", "Our list of phases has no other structure of this formula, so none was compared."], "values": {"formation_energy_eV_per_atom": -0.491, "energy_above_hull_meV_per_atom": 42, "cohesive_energy_eV_per_atom": 4.04, "band_gap_eV": 0.0, "states_at_fermi_level_per_eV_per_atom": 0.34, "unenhanced_sommerfeld_coefficient_mJ_per_K2_per_mol_of_atoms": 0.81, "density_g_per_cm3": 10.71, "volume_Å3_per_atom": 17.05, "magnetic_order": "none", "formation_energy_with_spin_orbit_eV_per_atom": -0.486, "band_gap_with_spin_orbit_eV": 0.0, "states_at_fermi_level_with_spin_orbit_per_eV_per_atom": 0.35, "dimensions_of_bonding": 3, "is_polar": false, "nearest_neighbours_Å": {"Pd–Sb": 2.65, "Pd–In": 2.67}, "neighbours": {"Pd1": "2 Sb at 2.65 Å, 2 In at 2.67 Å and 8 Pd (2 at 2.98, 4 at 2.99 and 2 at 3.24 Å)", "Pd2": "1 Sb at 2.79 Å, 4 In at 2.83 Å and 8 Pd (2 at 2.98, 4 at 2.99 and 2 at 3.24 Å)", "In": "9 Pd (3 at 2.67 and 6 at 2.83 Å) and 2 In at 3.24 Å", "Sb": "9 Pd (6 at 2.65 and 3 at 2.79 Å)"}, "shortest_distances_of_other_pairs_Å": {"Sb–Sb": 3.24}, "lowest_mixture_of_other_formulas": [{"formula": "Pd5InSb", "space_group": "P4/mmm", "share_of_atoms": 0.653, "formation_energy_eV_per_atom": -0.512, "structure_is_by_analogy": true}, {"formula": "Pd13In9", "space_group": "P-3m1", "share_of_atoms": 0.293, "formation_energy_eV_per_atom": -0.588, "structure_is_by_analogy": true}, {"formula": "Pd3InSb2", "space_group": "Cmcm", "share_of_atoms": 0.053, "formation_energy_eV_per_atom": -0.491, "structure_is_from": "Alexandria"}], "energy_above_that_mixture_meV_per_atom": 42}, "structure": {"cell": {"a": 7.399, "c": 3.237}, "sites": [["Pd", "3f", 0.2842, 0, 0], ["Pd", "3g", 0.6227, 0, 0.5], ["In", "2c", "1/3", "2/3", 0], ["Sb", "1b", 0, 0, 0.5]], "relaxed_in": "r²SCAN", "before_relaxation": {"source": "a calculated one from the Alexandria database", "space_group": "P-62m", "cell": {"a": 7.395, "c": 3.342}, "sites": [["Pd", "3f", 0.2806, 0, 0], ["Pd", "3g", 0.6224, 0, 0.5], ["In", "2c", "1/3", "2/3", 0], ["Sb", "1b", 0, 0, 0.5]]}}, "notes_on_the_results": {"notes": ["The relaxed crystal is itself among the listed phases, one from Alexandria.", "No lower state came from starting with parallel spins."]}, "run_times": {"relaxation_and_ground_state": ["The learned potential PET-MAD, first guess at the structure, which DFT may not use (9 atoms): 13 s on 4 vCPUs (AMD EPYC).", "r²SCAN single point, 5 runs (9 atoms): from 12 s (275 k-points, light settings) to 25 s (735 k-points) on 4 vCPUs, summing to 91 s.", "r²SCAN relaxation (9 atoms, 300 k-points, 7 steps): 35 s on 4 vCPUs (AMD EPYC).", "r²SCAN relaxation (9 atoms, 735 k-points, 6 steps): 15 s on 16 vCPUs (Intel Xeon).", "r²SCAN single point with band energies (9 atoms, 324 k-points, bands at 144 k-points): 16 s on 16 vCPUs (AMD EPYC).", "r²SCAN single point with density of states (9 atoms, 144 k-points, 1,152-point k-mesh for the density of states): 22 s on 4 vCPUs (AMD EPYC).", "r²SCAN+SOC single point with density of states (9 atoms, 144 k-points, 1,152-point k-mesh for the density of states): 22 s on 16 vCPUs (AMD EPYC).", "Together these used 25 vCPU-minutes."]}}